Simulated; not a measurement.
{"formula": "NaYW2O8", "space_group": "I-4", "property": "band gap", "method": {"name": "HSE06, without phonons or spin–orbit coupling, but for the values that name the coupling", "program": "dft"}, "notes": ["The change that spin–orbit coupling makes to the gap is from HSE06 made self-consistent with it.", "Coordinates of k are in the reciprocal axes of the conventional cell."], "structure": {"cell": {"a": 5.199, "c": 11.202}, "sites": [["Na", "2a", 0, 0, 0], ["Y", "2c", 0, 0.5, 0.25], ["W", "2b", 0, 0, 0.5], ["W", "2d", 0, 0.5, 0.75], ["O", "8g", 0.1493, 0.2423, 0.4101], ["O", "8g", 0.1647, 0.7427, 0.8335]], "relaxed_in": "r²SCAN", "starting_structure": "a calculated one from the Open Quantum Materials Database"}, "values": {"band_gap_eV": 5.42, "gap_type": "indirect", "valence_top_at": "Γ", "conduction_bottom_at": "zone-boundary point k = (0, 0, 1)", "least_direct_gap_eV": 5.47, "least_direct_gap_at": "Γ", "band_gap_with_spin_orbit_eV": 5.38, "least_direct_gap_with_spin_orbit_eV": 5.43}, "ground_state": {"method": "r²SCAN", "program": "dft", "energy_above_hull_meV_per_atom": 0, "band_gap_eV": 4.33, "band_gap_with_spin_orbit_eV": 4.28, "magnetic_order": "none"}, "notes_on_the_results": {"on_the_method": {"known_error": "In our tests on 35 oxides of early transition metals to which it gave over 4 eV, HSE06's gap was always wider than the measured one, mostly an edge of absorption, by 1.0 eV on average."}}, "run_times": {"this_property": ["HSE06 single point with band energies (12 atoms, 32 k-points, bands at 4 k-points): 14 s on 16 vCPUs (AMD EPYC).", "HSE06 single point (12 atoms, 32 k-points): 9 s on 16 vCPUs (AMD EPYC).", "HSE06+SOC single point (12 atoms, 32 k-points): 40 s on 16 vCPUs (AMD EPYC).", "Together these used 17 vCPU-minutes."]}}